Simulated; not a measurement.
{"formula": "CaNiAgGe", "space_group": "P4/nmm", "property": "orbital make-up of the electronic states", "method": {"name": "r²SCAN, with Löwdin's projections of the states", "program": "our DFT code", "known_error": "In our tests on 61 crystals, our DFT code and VASP agreed within 0.05 eV on a centre and 1 point on a share nine times in ten, but another choice of orbitals often changes a share by 10 to 60% of itself, and typically moves a centre by 0.1 eV, or by 0.3 for an early metal's d and 0.7 for a metal's p."}, "notes": ["Our DFT code projects the states on free atoms' orbitals, made orthogonal by Löwdin's method, and our own script averages over energy, so counts and shares are approximate.", "A shell's centre is the mean energy of the middle 80% of its filled states, over all its element's atoms, and its marks are the means around their 10% and 90% points. Its count includes its share of the bonds, so a formally empty shell has one too.", "Energies are from the Fermi level, and states are counted down to −12 eV, or −17 for Ge 4s and Ge 4p. A shell may have gaps between its marks, so its centre is a mean and needn't be a level. Weight in a distant band can pull a mark far out, and the centre too.", "Densities of states are of both spins, and are converged to about 5%, except beside narrow peaks and in dips. Those at the Fermi level are averaged over about 0.1 eV, so beside a steep edge they take in its tail.", "The rest of the states lies in shells that aren't named, such as most elements' outer s, or in no orbital, as between the atoms. Most metals' empty p shells aren't projected on, so their neighbours' counts and shares take in part of that weight.", "The empty d shell of Ca is projected on for the shares, and not for the counts.", "The d shell of Ca is wide enough to take in part of the neighbours' states, so its weight at the Fermi level can be too high."], "values": {"filled_shells": {"Ni 3d": {"electrons_per_atom": 8.9, "centre_eV": -2.23, "lower_mark_eV": -3.6, "upper_mark_eV": -1.0}, "Ag 4d": {"electrons_per_atom": 9.9, "centre_eV": -4.87, "lower_mark_eV": -5.7, "upper_mark_eV": -4.0}, "Ge 4s": {"electrons_per_atom": 1.6, "centre_eV": -8.96, "lower_mark_eV": -10.3, "upper_mark_eV": -4.5}, "Ge 4p": {"electrons_per_atom": 3.5, "centre_eV": -3.03, "lower_mark_eV": -4.9, "upper_mark_eV": -0.6}}, "states_at_the_fermi_level_per_eV_per_atom": 0.63, "mean_states_per_eV_per_atom_in_ranges_from_the_fermi_level": {"−1.5 to 0 eV": 0.53, "−0.3 to 0 eV": 0.62, "0 to 0.3 eV": 0.57, "0 to 1.5 eV": 0.44}, "shares_at_the_fermi_level_percent": {"Ni 3d": 31, "Ge 4p": 25, "Ca 3d": 19, "Ge 4s": 2, "Ag 4d": 1, "the rest": 22}, "states_at_the_fermi_level_per_eV_per_atom_of_its_element": {"Ca 3d": 0.49, "Ni 3d": 0.78, "Ag 4d": 0.034, "Ge 4s": 0.048, "Ge 4p": 0.62}}, "structure": {"origin_choice": 2, "cell": {"a": 3.974, "c": 10.01}, "sites": [["Ca", "2c", 0.25, 0.25, 0.2454], ["Ni", "2a", 0.75, 0.25, 0], ["Ag", "2b", 0.75, 0.25, 0.5], ["Ge", "2c", 0.25, 0.25, 0.8768]], "relaxed_in": "r²SCAN", "starting_structure": "a calculated one from the Alexandria database"}, "ground_state": {"method": "r²SCAN", "program": "our DFT code", "energy_above_hull_meV_per_atom": 103, "magnetic_order": "none"}, "notes_on_the_results": {"notes": ["Within 1.5 eV of the Fermi level the density of states, per eV and atom and averaged over about 0.1 eV, is highest (0.99) at the lower end of that range. Within 1.5 eV of the Fermi level it is lowest (0.17) at −0.75 eV."]}, "run_times": {"this_property": ["Our DFT code, r²SCAN single point with density of states, 2 runs (8 atoms, 324 k-points, 2,023-point k-mesh for the density of states): 19 to 35 s each on 16 vCPUs (Intel Xeon).", "Of these, the runs added for the analysis of the shells (methods run: r²SCAN) used 9.3 vCPU-minutes.", "Of these, the runs added for the analysis of the Fermi level (methods run: r²SCAN) used 5.1 vCPU-minutes.", "A calculation may also rest on runs that weren't added for it."]}}